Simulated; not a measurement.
{"formula": "NH4Cl", "space_group": "P-43m", "property": "the elastic constants, and the bulk, shear and Young's moduli", "method": {"name": "small strains, starting from the crystal as relaxed in PBE", "program": "our DFT code", "run_in": "PBE", "as_run": ["Our DFT code strained the relaxed crystal, in PBE."], "in_general": "The cell is strained slightly along each independent direction, its atoms are relaxed, and the elastic constants are read from the stresses, in the ground state's own method and magnetic order. The moduli are Hill's means for a dense polycrystal at 0 K. They say how a perfect crystal gives at first, and nothing of when it yields or breaks. Our DFT code, VASP or ABINIT gives the forces and stresses, and our own scripts fit the constants to them. Outside our DFT code they also relax the atoms, and they correct VASP's stress for its cutoff.", "caveats": ["The moduli of chains, molecules or separate atoms can depend strongly on how dispersion forces are treated. In our tests on seven such crystals, rVV10 multiplied r²SCAN's bulk modulus by 1.0 to 2.1, most in a noble gas and least in those with hydrogen bonds.", "At room temperature it is cubic, with its NH₄ ions in two orientations at random. This is the cubic form that it takes when cold, in which they all have the same."]}, "notes": ["Our DFT code strained the relaxed crystal, in PBE.", "The moduli of chains, molecules or separate atoms can depend strongly on how dispersion forces are treated. In our tests on seven such crystals, rVV10 multiplied r²SCAN's bulk modulus by 1.0 to 2.1, most in a noble gas and least in those with hydrogen bonds."], "values": {"bulk_modulus_in_GPa": 22, "shear_modulus_in_GPa": 11, "Young's_modulus_in_GPa": 29}, "structure": {"cell": {"a": 3.884}, "sites": [["N", "1a", 0, 0, 0], ["H", "4e", 0.1548, 0.1548, 0.1548], ["Cl", "1b", 0.5, 0.5, 0.5]], "relaxed_in": "PBE", "starting_structure": "a calculated one from the Materials Project"}, "notes_on_the_results": {"notes": ["Elastic constants in GPa (atoms relaxed under strains of about 1%): C₁₁ = 42.8, C₁₂ = 11.8, C₄₄ = 9.2.", "A polycrystal, by Hill's mean: bulk modulus 22.1 GPa, shear modulus 11.4 GPa, Young's modulus 29.1 GPa, Poisson's ratio 0.28."]}, "run_times": {"this_calculation": ["Our DFT code, PBE relaxation in a fixed cell for the elastic constants, 2 runs (6 atoms, 500 k-points, 5 steps): 5 s each on 4 vCPUs (AMD EPYC)."]}}